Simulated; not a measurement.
{"formula": "AgInTe2", "space_group": "P-4m2", "property": "electronic permittivity and Born charges", "method": {"name": "HSE06 perturbation theory, with the ions held, on the structure from r²SCAN+rVV10", "program": "dft", "known_error": "In our tests of HSE06 on 19 crystals without moments, the electronic permittivity was typically 2% from the measured one, and at worst 35% too low."}, "notes": ["The indices and the reflectance, at normal incidence, hold well below the gap and above the vibrations, and the polarisability is by Clausius and Mossotti's relation. A single permittivity is a mean over directions, and the single index and the reflectance follow from the mean electronic permittivity. The principal indices are listed lowest first, and the birefringence is their spread.", "Tensors have x along a and y in the plane of a and b, and a Born tensor is that of the atom at its site's listed position, with a row for each direction of the field.", "The structure's stability wasn't tested in HSE06.", "The remaining notes are on the crystal's structure and ground state.", "The ground state's two gaps alone don't show whether spin–orbit coupling has inverted the bands.", "r²SCAN+rVV10 puts Cu's and Ag's filled d levels too high, so such a compound's gap is typically 0.6 to 1.1 eV too narrow, and can close.", "With spin–orbit coupling a gap in r²SCAN+rVV10 is usually too narrow, unless the bands are inverted, so it needn't be nearer the real one than the gap without."], "caution": "Some of these results are doubtful; see the notes after them.", "values": {"electronic_permittivity": 8.8, "refractive_index": 2.97, "principal_refractive_indices": [2.958, 2.958, 2.985], "birefringence": 0.028, "reflectance_below_the_gap": 0.246, "electronic_polarisability_Å3_per_formula_unit": 23.0, "electronic_permittivity_tensor": [[8.75, 0, 0], [0, 8.75, 0], [0, 0, 8.91]], "born_charges_e": [{"site": "Ag", "mean": 1.13, "tensor": [[1.08, 0, 0], [0, 1.08, 0], [0, 0, 1.23]]}, {"site": "In", "mean": 2.81, "tensor": [[3.02, 0, 0], [0, 3.02, 0], [0, 0, 2.38]]}, {"site": "Te", "mean": -1.97, "tensor": [[-2.79, 0, 0], [0, -1.31, 0], [0, 0, -1.81]]}]}, "measured": ["Measured on AgInTe2 (I-42d): electronic permittivity 11.9 (298 K).", "Measured on AgInTe2 (I-42d): electronic permittivity 6.48 (300 K, E perpendicular to [111]).", "Measured on AgInTe2 (chalcopyrite, I-42d): refractive index 3.4."], "structure": {"cell": {"a": 4.518, "c": 6.544}, "sites": [["Ag", "1a", 0, 0, 0], ["In", "1c", 0.5, 0.5, 0.5], ["Te", "2g", 0, 0.5, 0.2431]], "relaxed_in": "r²SCAN+rVV10", "starting_structure": "a calculated one from the Alexandria database"}, "ground_state": {"method": "r²SCAN+rVV10", "program": "dft", "energy_above_hull_meV_per_atom": 10, "magnetic_order": "none"}, "notes_on_the_results": {"notes": ["The field's first k-mesh was too coarse, so HSE06's response is from a finer one.", "Where the gap without exact exchange is narrow or closed, as it is here, HSE06's electronic permittivity can be far off.", "Spin–orbit coupling more than halves the gap in r²SCAN+rVV10, so these values, which leave it out, may be far off.", "The remaining notes are on the crystal's structure and ground state.", "The crystal lies 10 meV per atom above another structure of this formula, a measured one (COD 1509412) in space group I-42d."]}, "run_times": {"this_property": ["HSE06 single point (4 atoms, 64 k-points): 13 s on 16 vCPUs (AMD EPYC).", "HSE06 DFPT permittivity and Born charges with their ground state (4 atoms, 64 k-points): 3.0 min on 16 vCPUs (AMD EPYC).", "HSE06 DFPT permittivity and Born charges with their ground state (4 atoms, 256 k-points, 1,152-point non-uniform k-mesh for the field's response in a reduced basis, 3×3×3 k-mesh for the exact exchange in that response): 17 min on 32 vCPUs (Intel Xeon).", "Together these used 9.7 vCPU-hours."]}}